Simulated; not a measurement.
{"material": "amorphous Er₀.₆Ga₀.₄O₁.₅ on GaN", "family": "amorphous insulators on GaN and silicon carbide", "design": {"channel": "GaN", "host": "Er", "guest": "Ga", "share": 0.4, "nitrogen": 0}, "what": "one cell of amorphous Er₀.₆Ga₀.₄O₁.₅", "formula": "Er25Ga17O63", "method": "Quenched from the melt with the learned potential PET-MAD, which also gave the vibrations, and relaxed with its cell in r²SCAN (our DFT code). The gap with vibrations is from one snapshot, so its difference from the gap at rest is noisy. A gap is at Γ. It passes over one filled level for every 20 anions, and up to as many empty ones that are spread over fewer than ten atoms. The optical permittivity is from r²SCAN in VASP.", "check_against_measurements": {"summary": "Barriers for holes were compared with 18 photoemission values from three groups, mostly of simple oxides on GaN. A change of insulator within one group's values was 0.63 eV off, against 1.03 eV for predicting no change, but among the metal oxides alone it was hardly better than predicting no change. Barriers for electrons failed the same check (1.6 eV off, no better than no change), and oxynitrides, the interface's own dipole and the other properties are unchecked.", "properties": {"barrier for holes": {"bar": "missed, with an error in a change of 0.63 eV, where 0.5 was allowed and predicting no change gives 1.03", "least_change_taken_as_resolved": "0.65 eV"}}, "failed": {"barrier for electrons": "an error in a change of 1.63 eV, against a bar of 0.50 and 1.60 for predicting no change"}}, "known_limit": "Against 12 measured cases on GaN and SiC, ten of this method's conduction edges were within about 0.8 eV, as often high as low. MgO's was about 3 eV too low, and that of an oxide of Al and Ti 1.5 eV too high. So a change in the barrier for electrons between insulators was no better than predicting none. Where our DFT code holds a lanthanide's 4f shell in the core, it uses pslibrary's PAW files with an added f projector. That projector was set by agreement with VASP, so a repeat in VASP isn't wholly independent.", "caveats": ["The learned potential treated Er as Y. DFT has Er with its 4f shell in the core, so the edges leave out any 4f levels.", "By our own rule, a cell is partly crystallised if its cations' strongest Bragg peak is over half a perfect crystal's. Glassy ones have 0.15 to 0.4 of it, and some lie between.", "The hybrid's gaps of these glasses can miss those of real films by about 2 eV either way. Silica's is 9.9 eV against a measured 8.9 (Afanas'ev and Stesmans, 2000), and MgO's barriers on GaN are 2.3 eV for holes and 0.1 for electrons, against a measured 1.2 and 2.8 (Supardan and colleagues, 2019)."], "quench_ps": 14.4, "partly_crystallised": false, "density_g_cm3": 7.292, "optical_permittivity_zz": 3.578, "gap_ev": {"r2scan": 3.529, "hse06": 4.604, "dielectric_dependent_pbe0": 5.623, "dielectric_dependent_pbe0_with_vibrations": 5.317}, "cations": {"Er": {"anions_around": 6.36, "median_bond_angstrom": 2.258}, "Ga": {"anions_around": 4.353, "median_bond_angstrom": 1.869}}, "largest_force_left_ev_angstrom": 0.049, "structure_from_learned_potential": {"lattice_angstrom": [[11.539, 0.0, 0.0], [0.0, 11.539, 0.0], [0.0, 0.0, 11.539]], "sites_fractional": [["Er", 0.0399, 0.826, 0.7674], ["O", 0.6351, 0.597, 0.6483], ["O", 0.8449, 0.4499, 0.5861], ["Er", 0.6707, 0.1811, 0.3721], ["Ga", 0.5017, 0.7352, 0.2982], ["O", 0.9508, 0.2926, 0.2334], ["O", 0.2488, 0.5621, 0.105], ["Ga", 0.1528, 0.0682, 0.9644], ["O", 0.463, 0.1495, 0.1279], ["O", 0.2106, 0.3314, 0.184], ["O", 0.9843, 0.4939, 0.0593], ["O", 0.6671, 0.7879, 0.8568], ["O", 0.9526, 0.2512, 0.9995], ["O", 0.881, 0.7808, 0.4], ["Ga", 0.5996, 0.0843, 0.0728], ["Er", 0.3696, 0.4489, 0.2234], ["Ga", 0.8924, 0.3721, 0.0899], ["O", 0.0972, 0.1817, 0.6453], ["Er", 0.886, 0.3784, 0.4201], ["Er", 0.8959, 0.1268, 0.1379], ["O", 0.2298, 0.4635, 0.8668], ["Er", 0.9047, 0.6493, 0.981], ["Er", 0.36, 0.9058, 0.1129], ["Ga", 0.1014, 0.5138, 0.7708], ["O", 0.5494, 0.9454, 0.0115], ["O", 0.9867, 0.4, 0.7972], ["O", 0.8102, 0.5811, 0.8283], ["Er", 0.6555, 0.4208, 0.5745], ["O", 0.2911, 0.033, 0.2472], ["O", 0.6101, 0.8198, 0.2165], ["O", 0.0855, 0.65, 0.316], ["O", 0.1756, 0.8159, 0.1461], ["Er", 0.9883, 0.2041, 0.8035], ["Er", 0.3417, 0.4158, 0.7104], ["O", 0.0538, 0.6983, 0.5947], ["Ga", 0.4363, 0.2933, 0.4939], ["O", 0.8203, 0.1622, 0.7396], ["O", 0.2219, 0.8694, 0.7447], ["O", 0.4071, 0.2922, 0.3381], ["Ga", 0.1511, 0.2704, 0.5292], ["Er", 0.2524, 0.0536, 0.685], ["O", 0.8311, 0.2026, 0.467], ["Er", 0.3703, 0.5815, 0.9504], ["Er", 0.1575, 0.5787, 0.4821], ["Ga", 0.6637, 0.6405, 0.797], ["Ga", 0.034, 0.857, 0.0855], ["O", 0.8606, 0.539, 0.307], ["Er", 0.1146, 0.0122, 0.3006], ["O", 0.2945, 0.7162, 0.538], ["O", 0.4213, 0.084, 0.7772], ["Ga", 0.9349, 0.6764, 0.2877], ["Er", 0.6069, 0.7466, 0.036], ["Er", 0.772, 0.8993, 0.2945], ["Er", 0.4791, 0.6471, 0.5648], ["O", 0.059, 0.0232, 0.091], ["O", 0.4675, 0.3228, 0.8162], ["O", 0.5383, 0.7784, 0.4467], ["O", 0.3071, 0.2565, 0.5811], ["O", 0.3647, 0.6127, 0.7418], ["O", 0.9514, 0.9179, 0.6168], ["O", 0.7404, 0.6213, 0.0809], ["O", 0.0873, 0.3896, 0.4305], ["O", 0.7098, 0.9952, 0.4412], ["O", 0.6995, 0.3731, 0.7656], ["O", 0.2991, 0.0132, 0.9769], ["O", 0.2887, 0.5678, 0.342], ["O", 0.196, 0.2238, 0.9347], ["O", 0.3337, 0.9697, 0.5279], ["Ga", 0.2848, 0.8459, 0.4406], ["O", 0.9149, 0.7732, 0.1598], ["O", 0.5761, 0.2396, 0.556], ["Ga", 0.8439, 0.4496, 0.7451], ["Ga", 0.2191, 0.6708, 0.2252], ["O", 0.7149, 0.0838, 0.1841], ["O", 0.0558, 0.6452, 0.8393], ["Ga", 0.4011, 0.1401, 0.2768], ["O", 0.3467, 0.7921, 0.2943], ["O", 0.9703, 0.8302, 0.9449], ["O", 0.0824, 0.0336, 0.8266], ["O", 0.4175, 0.7429, 0.0314], ["O", 0.4676, 0.8178, 0.6769], ["O", 0.4571, 0.4496, 0.5497], ["O", 0.6401, 0.0111, 0.6759], ["Er", 0.3914, 0.1892, 0.9439], ["Er", 0.6052, 0.3946, 0.9471], ["O", 0.6072, 0.1805, 0.9428], ["O", 0.691, 0.3807, 0.3816], ["Ga", 0.3165, 0.7591, 0.6965], ["O", 0.1275, 0.8752, 0.4238], ["Er", 0.1438, 0.3947, 0.0188], ["O", 0.5222, 0.5829, 0.256], ["Er", 0.6195, 0.1914, 0.7488], ["Er", 0.6951, 0.5098, 0.2266], ["Ga", 0.1061, 0.3015, 0.2926], ["Er", 0.5404, 0.9246, 0.8132], ["O", 0.4416, 0.4164, 0.0439], ["O", 0.135, 0.1777, 0.3899], ["O", 0.7354, 0.3675, 0.1], ["O", 0.5068, 0.0832, 0.3787], ["Er", 0.5321, 0.9556, 0.5203], ["O", 0.1692, 0.4609, 0.6354], ["O", 0.9264, 0.0109, 0.2767], ["Ga", 0.9976, 0.8141, 0.5044], ["Er", 0.824, 0.0528, 0.5875], ["O", 0.5623, 0.5773, 0.9072]]}, "structure_after_r2scan": {"lattice_angstrom": [[11.457, 0.005, 0.046], [0.005, 11.257, -0.318], [0.046, -0.318, 11.265]], "sites_fractional": [["Er", 0.035, 0.836, 0.7709], ["O", 0.6208, 0.6114, 0.6209], ["O", 0.8429, 0.4523, 0.5717], ["Er", 0.6721, 0.1697, 0.3673], ["Ga", 0.4964, 0.7337, 0.2985], ["O", 0.9631, 0.2847, 0.2325], ["O", 0.2565, 0.5517, 0.1097], ["Ga", 0.1624, 0.0753, 0.9612], ["O", 0.4759, 0.18, 0.1339], ["O", 0.2201, 0.3257, 0.1756], ["O", 0.9878, 0.5057, 0.0584], ["O", 0.6687, 0.8057, 0.8589], ["O", 0.9663, 0.2618, 0.9999], ["O", 0.8777, 0.7689, 0.3941], ["Ga", 0.5988, 0.081, 0.0819], ["Er", 0.3713, 0.4512, 0.2365], ["Ga", 0.8934, 0.3912, 0.1116], ["O", 0.0961, 0.1829, 0.6462], ["Er", 0.8845, 0.3656, 0.4079], ["Er", 0.9056, 0.1307, 0.1242], ["O", 0.2275, 0.4645, 0.8722], ["Er", 0.904, 0.6512, 0.9696], ["Er", 0.341, 0.8921, 0.0975], ["Ga", 0.1074, 0.5185, 0.7745], ["O", 0.5369, 0.9331, 0.0419], ["O", 0.9844, 0.4089, 0.7935], ["O", 0.8085, 0.6064, 0.8041], ["Er", 0.6528, 0.4243, 0.5663], ["O", 0.3012, 0.0268, 0.2372], ["O", 0.6309, 0.7695, 0.2216], ["O", 0.0791, 0.631, 0.3128], ["O", 0.1565, 0.8182, 0.1496], ["Er", 0.9882, 0.2101, 0.8027], ["Er", 0.3472, 0.4116, 0.7153], ["O", 0.0429, 0.696, 0.5973], ["Ga", 0.4397, 0.265, 0.4958], ["O", 0.8224, 0.1708, 0.7359], ["O", 0.2163, 0.8721, 0.7484], ["O", 0.378, 0.3004, 0.3492], ["Ga", 0.1552, 0.2768, 0.5367], ["Er", 0.2494, 0.0606, 0.6928], ["O", 0.8376, 0.1873, 0.4511], ["Er", 0.383, 0.5635, 0.9534], ["Er", 0.1498, 0.5761, 0.4878], ["Ga", 0.6586, 0.6634, 0.7707], ["Ga", 0.0079, 0.8677, 0.1036], ["O", 0.8552, 0.509, 0.2732], ["Er", 0.1258, 0.0032, 0.2953], ["O", 0.2881, 0.7147, 0.5484], ["O", 0.4281, 0.1043, 0.7648], ["Ga", 0.9289, 0.654, 0.2748], ["Er", 0.6064, 0.7383, 0.0266], ["Er", 0.7741, 0.884, 0.2873], ["Er", 0.4591, 0.6259, 0.5263], ["O", 0.0788, 0.0464, 0.0952], ["O", 0.4636, 0.3568, 0.8613], ["O", 0.4925, 0.802, 0.449], ["O", 0.3096, 0.2469, 0.5932], ["O", 0.3615, 0.6093, 0.7463], ["O", 0.9469, 0.9207, 0.6157], ["O", 0.7299, 0.5842, 0.0526], ["O", 0.0835, 0.388, 0.4315], ["O", 0.6971, 0.9869, 0.4346], ["O", 0.7015, 0.3863, 0.7615], ["O", 0.3111, 0.0128, 0.962], ["O", 0.2892, 0.5707, 0.3577], ["O", 0.2115, 0.2275, 0.9201], ["O", 0.3251, 0.9789, 0.5323], ["Ga", 0.2917, 0.8406, 0.4468], ["O", 0.8955, 0.749, 0.1516], ["O", 0.5894, 0.236, 0.5652], ["Ga", 0.8475, 0.4618, 0.7325], ["Ga", 0.2127, 0.6698, 0.2274], ["O", 0.7227, 0.0758, 0.1861], ["O", 0.0574, 0.6565, 0.8433], ["Ga", 0.3936, 0.1512, 0.2725], ["O", 0.3388, 0.7843, 0.2803], ["O", 0.9535, 0.8454, 0.9527], ["O", 0.0755, 0.0379, 0.8288], ["O", 0.4202, 0.7283, 0.0396], ["O", 0.4659, 0.8393, 0.6935], ["O", 0.4575, 0.4333, 0.5556], ["O", 0.6484, 0.014, 0.6811], ["Er", 0.4018, 0.1928, 0.9411], ["Er", 0.6366, 0.4348, 0.9507], ["O", 0.6033, 0.1354, 0.9294], ["O", 0.6884, 0.3686, 0.3737], ["Ga", 0.325, 0.7626, 0.7091], ["O", 0.1298, 0.8672, 0.4195], ["Er", 0.1393, 0.3924, 0.0199], ["O", 0.5229, 0.5751, 0.3351], ["Er", 0.6327, 0.1993, 0.7516], ["Er", 0.6687, 0.4987, 0.2234], ["Ga", 0.1201, 0.2951, 0.2918], ["Er", 0.547, 0.9468, 0.8299], ["O", 0.506, 0.4731, 0.0953], ["O", 0.1444, 0.1721, 0.3888], ["O", 0.7409, 0.3476, 0.0992], ["O", 0.4895, 0.1118, 0.3985], ["Er", 0.5202, 0.9707, 0.5393], ["O", 0.1758, 0.4541, 0.6341], ["O", 0.9384, 0.9726, 0.2341], ["Ga", 0.9967, 0.8096, 0.5001], ["Er", 0.8177, 0.0487, 0.5837], ["O", 0.5632, 0.5944, 0.8854]]}, "run_times": ["r²SCAN and HSE06 on the channel's crystal in our DFT code (4 atoms): 11 s on 16 vCPUs (Intel Xeon).", "melt, quench and vibrations of the glass with PET-MAD, 6 runs (105 atoms): 1,356 to 2,950 s each on 4 vCPUs (AMD EPYC, Intel Xeon).", "r²SCAN relaxation of the glass in our DFT code, 6 runs (105 atoms): 217 to 968 s each on 16 vCPUs (AMD EPYC).", "levels of the glass in our DFT code, once with HSE06 and twice with dielectric-dependent PBE0, 6 runs (105 atoms): 283 to 918 s each on 16 vCPUs (AMD EPYC, Intel Xeon).", "melt and quench of the insulator on the channel with PET-MAD, 10 runs (292 atoms): 757 to 2,540 s each on 16 vCPUs (AMD EPYC, Intel Xeon).", "r²SCAN relaxation of the stack in our DFT code, 10 runs (382 atoms): 482 to 837 s each on 16 vCPUs (AMD EPYC, Intel Xeon)."]}